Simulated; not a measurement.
{"formula": "CoAsS", "space_group": "Pca2_1", "property": "lattice thermal conductivity", "of": {"temperature_K": 600}, "method": {"name": "the phonons' Boltzmann equation with three-phonon, four-phonon and isotope scattering, and wave-like tunnelling between branches, on forces from r²SCAN", "program": "The DFT code, phono3py 4.13 and FourPhonon 1.3, with our own scripts for the force constants", "known_error": "In our test of r²SCAN near 300 K on 44 crystals that are bonded in three dimensions, it lay typically 13% above single crystals' measured values and 50% above polycrystals', and one in ten was off by a factor of 2."}, "notes": ["The crystal is taken as perfectly ordered, and any mixing of its elements on one kind of site, as in a solid solution, would usually lower the conductivity, and greatly if their masses differ widely.", "The conductivity is a mean over directions, for the perfect lattice as it is at 0 K, whether or not that survives to this temperature.", "The force constants were fitted to the forces in 118 randomly displaced supercells, with Born charges found by perturbation theory with r²SCAN.", "The strongest bonds set the cubic forces' share, which says little of a loosely held atom.", "The carriers' medians are weighted by the heat that each mode carries, and that of the free path needn't be the product of the other two. These medians follow whichever modes still carry the heat, so more scattering can raise them.", "Branches are counted from the lowest at each wavevector.", "The phonons' mesh has 729 wavevectors, and a listed mode's share of the heat is that of all its equivalent wavevectors together. The modes nearest Γ also stand for the longer waves that the mesh misses, so their shares, and those of the lowest frequencies, depend on the mesh.", "Tunnelling between branches is in the conductivity, and is left out of the shares of the heat and of the medians.", "The grains' walls are taken to scatter every phonon. The values by axis within one grain have the bulk crystal's tunnelling.", "Wavevectors q are in the reciprocal axes of the conventional cell.", "The remaining notes are on the crystal's structure and ground state.", "A real form can lie above another if it is made at high pressure or temperature. DFT can also misrank two forms, as r²SCAN puts rutile above anatase, and hcp Co above bcc.", "The gap in r²SCAN is typically 20 to 30% too narrow, by our tests."], "caution": "The crystal's structure or ground state is in some doubt; see the notes after the results.", "values": {"conductivity_W_per_m_K": 13, "conductivity_by_axis_W_per_m_K": {"a": 14, "b": 12, "c": 15}, "isotopically_pure_conductivity_W_per_m_K": 13, "conductivity_in_100_nm_grains_W_per_m_K": 9.2, "conductivity_by_axis_within_one_100_nm_grain_W_per_m_K": {"a": 9.3, "b": 8.0, "c": 10}, "frequency_below_which_heat_is_carried_in_100_nm_grains_cm-1": {"50%": 124, "90%": 239}, "percent_of_heat_by_the_lowest_three_branches_in_100_nm_grains": 67, "lattice_thermal_diffusivity_mm2_per_s": 4.8, "isochoric_heat_capacity_MJ_per_m3_K": 2.78, "heat_carriers": {"median_free_path_nm": 34, "median_speed_km_per_s": 3.7, "median_lifetime_ps": 9.4, "percent_of_heat_capacity_that_carries_half_the_heat": 2.0}, "frequency_below_which_heat_is_carried_cm-1": {"50%": 106, "90%": 208}, "percent_of_heat_by_frequency_cm-1": {"0 to 50": 15, "50 to 100": 30, "100 to 150": 34, "150 to 200": 11, "200 to 250": 6, "250 to 300": 4, "over 300": 1}, "percent_of_heat_by_branch": {"1": 29, "2": 24, "3": 22, "4": 5, "5": 3, "6": 1, "7 to 36": 15}, "modes_that_carry_the_most_heat": [{"branch": 3, "at": "q = (1/9, 1/9, 1/9)", "equivalent_wavevectors": 8, "frequency_cm-1": 75, "speed_km_per_s": 6.2, "lifetime_ps": 16, "percent_of_heat": 1.8}, {"branch": 3, "at": "q = (1/9, 0, 1/9)", "equivalent_wavevectors": 4, "frequency_cm-1": 63, "speed_km_per_s": 6.5, "lifetime_ps": 19, "percent_of_heat": 1.3}, {"branch": 3, "at": "q = (0, 1/9, 1/9)", "equivalent_wavevectors": 4, "frequency_cm-1": 63, "speed_km_per_s": 6.5, "lifetime_ps": 18, "percent_of_heat": 1.2}, {"branch": 1, "at": "q = (0, 1/9, 1/9)", "equivalent_wavevectors": 4, "frequency_cm-1": 36, "speed_km_per_s": 3.9, "lifetime_ps": 50, "percent_of_heat": 1.2}, {"branch": 3, "at": "q = (1/9, 1/9, 0)", "equivalent_wavevectors": 4, "frequency_cm-1": 63, "speed_km_per_s": 6.5, "lifetime_ps": 17, "percent_of_heat": 1.2}, {"branch": 1, "at": "q = (1/9, 1/9, 0)", "equivalent_wavevectors": 4, "frequency_cm-1": 37, "speed_km_per_s": 3.9, "lifetime_ps": 46, "percent_of_heat": 1.1}, {"branch": 2, "at": "q = (0, 1/9, 0)", "equivalent_wavevectors": 2, "frequency_cm-1": 26, "speed_km_per_s": 3.9, "lifetime_ps": 79, "percent_of_heat": 1.1}, {"branch": 1, "at": "q = (1/9, 0, 1/9)", "equivalent_wavevectors": 4, "frequency_cm-1": 38, "speed_km_per_s": 4.0, "lifetime_ps": 44, "percent_of_heat": 1.1}], "heat_capacity_weighted_anharmonic_linewidth_percent_of_frequency": 0.57, "cubic_forces_at_classical_thermal_displacements_percent_of_harmonic": 15, "four_phonon_percent_of_heat_carrying_phonons_scattering": 6, "tunnelling_percent_of_conductivity": 1}, "structure": {"cell": {"a": 5.561, "b": 5.567, "c": 5.556}, "sites": [["Co", "4a", 0.0051, 0.2408, 0], ["As", "4a", 0.1198, 0.6305, 0.1178], ["S", "4a", 0.1175, 0.1307, 0.3808]], "relaxed_in": "r²SCAN", "starting_structure": "a measured one from the Crystallography Open Database"}, "ground_state": {"method": "r²SCAN", "program": "dft", "energy_above_hull_meV_per_atom": 6, "magnetic_order": "none"}, "notes_on_the_results": {"notes": ["The conductivity would be 10% higher without four-phonon scattering, and 1% lower in the relaxation-time approximation.", "Our own correction for the longest sound waves, which phono3py's mesh samples poorly, gives 9% of the conductivity.", "By the fitted force constants, the lowest optical mode at Γ is 160 cm⁻¹, moving the atoms mostly along c, with 66% of its kinetic energy on As and 25% on Co; and the lowest mode of the waves that double the cell, at q = (0, 1/2, 0), is 105 cm⁻¹, moving the atoms mostly along c, with 63% of its kinetic energy on As and 29% on Co.", "A separate calculation of its harmonic spectrum, by frozen waves, found no imaginary mode at its own wavevectors.", "The remaining notes are on the crystal's structure and ground state.", "The crystal lies 6 meV per atom above another structure of this formula, one from the Materials Project in space group Pmn2_1."]}, "run_times": {"this_property": ["Drawing of randomly displaced supercells: 2 s on 4 vCPUs (AMD EPYC).", "r²SCAN single point, 116 runs: from 12 s (36 atoms, 18 k-points) to 38 s (60 atoms, 12 k-points) on 16 vCPUs, summing to 39 min.", "r²SCAN single point, 6 runs (36 atoms, 9 k-points): 33 to 34 s each on 4 vCPUs (AMD EPYC), summing to 3.4 min.", "r²SCAN DFPT permittivity and Born charges with their ground state (12 atoms, 128 k-points, further k-points of its own for the field's response): 37 s on 16 vCPUs (AMD EPYC).", "phono3py and FourPhonon, phonon Boltzmann transport with three-phonon scattering and randomly sampled four-phonon processes, after a fit of force constants to given forces (12 atoms, 729 three-phonon q-points): 3.3 min on 16 vCPUs (Intel Xeon).", "Together these used 12 vCPU-hours."]}}